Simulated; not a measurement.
{"step": "MoI2* → MoI* + I*", "face": "Mo(111)", "about": "Part of a network of reactions for the thermal atomic layer deposition of Mo on itself. The slab was cut from the crystal at rev-vdW-DF2's lattice (a = 3.149 Å), and is 9.7 Å thick, with its lowest 50% of atoms held. In rev-vdW-DF2 its surface energy is 8% above that of the lowest face that was tried, (110). In rev-vdW-DF2's tests of this slab with Cl, CO and an adatom, a finer k-mesh than the energies' moved an energy of adsorption by up to 0.03 eV (1.5%), a wider cell (where the site was the same) by 0.010 eV (0.6%), and more held layers by 0.06 eV (3.7%), where the percentages are of those energies' mean size.", "method": "Plane-wave PAW DFT in our DFT code. rev-vdW-DF2 made the structures and vibrations, from starts that learned potentials proposed, and r²SCAN+rVV10, optB88-vdW and RPBE are single points on those structures. optB88-vdW is close kin to rev-vdW-DF2, so their agreement shows little, and RPBE has no dispersion, so it binds large fragments too weakly. A star marks what is adsorbed. Each fragment is alone in its cell on a clean face, where a film that grows is crowded and rough. Energies are electronic, with no zero-point energy unless they say so. The slab is Mo84, with its lowest 42 atoms held, in a cell of 1.20 nm² by 25 Å, with a dipole correction. Its k-mesh is 2×2 shifted for structures and 3×3 shifted for energies, which are extrapolated from a Gaussian smearing of 0.2 eV. Each energy had a search for lower electronic states. rev-vdW-DF2's also tested for a magnet, and the other methods have spin only where it found one. Wavenumbers are with the slab held still, so by the reduced mass the stretch of a bond to one of its atoms is too low, by up to about half where that atom is much the lighter. Reactants and products are each at their lowest found, and apart, from runs that aren't among those timed here. Atoms count as bonded within 1.22 times the sum of their covalent radii plus 0.1 Å, and hollows of different stacking aren't told apart.", "search": "The learned potential PET-MAD began 18 scans and 40 guesses with the bonds half made, and refined the lowest, which it also tried at 24 other places. Another learned potential climbed from 32 copies of the lowest tops. DFT tried 1 of the lowest paths, and a lower one may exist. Moves between sites and conformers are taken to be faster than the step. One calculator jumped between all these structures, which is the likely cause of any warning on its trajectory's energy.", "known_errors": ["Against 15 barriers of small molecules on Ru, Rh, Ir and NiAl, derived from measurements (three are those of functionals that match molecular beams, one of them RPBE), the mean absolute error was 0.41 eV (46% of the mean size) in rev-vdW-DF2, 0.50 (55%) in r²SCAN+rVV10, 0.35 (39%) in optB88-vdW and 0.16 (18%) in RPBE. On average rev-vdW-DF2 put the 7 from the gas 0.56 eV (77%) too low, the 5 splittings on the surface 0.29 eV (31%) too low and the 3 recombinations 0.28 eV (22%) too high. In rev-vdW-DF2, 29 differences between them of over 0.2 eV (0.87 on average) were 58% off, and 86% had the right sign. So rev-vdW-DF2 missed our pass mark (0.2 eV and 25%, with differences under 50% off and 85% right in sign). RPBE met it. Trends between faces are barely tested. No measured case had a halogen, a precursor or a large ligand, or was on Mo or a silicide.", "In all 26 whole reactions that were checked against tabulated enthalpies (of metal halides, carbonyls and RuO₄), all four methods put the way from the gaseous precursor to the film too far uphill, by a mean 1.6 to 1.9 eV a molecule (47% to 57% of the mean size). Their spread doesn't show this error, and how it's shared among the steps is unknown.", "A random 162 steps were searched again on PET-MAD alone, about three times as hard and from another seed. In rev-vdW-DF2 its top was over 0.1 eV lower (about 14% of a typical barrier) in 24, and that much higher in 11. Only 10 of the lower ones were converged saddles that lead to the products, and those were at most 0.5 eV lower.", "As a test of the program alone, VASP made r²SCAN+rVV10 single points on the same structures for 1099 steps of smaller fragments without spin. Its barriers differed from our DFT code's by a mean 0.004 eV (0.6% of their mean size), and by at most 0.03."], "outcome": "The top is a saddle that was converged on DFT's forces, with a negative curvature along its mode. DFT relaxations from its two sides gave the structures before and after it. Those could stop at 0.05 eV/Å, so either may be a shelf and no true minimum.", "top_above_the_reactants_eV": {"rev-vdW-DF2": 0.34, "r²SCAN+rVV10": 0.44, "optB88-vdW": 0.32, "RPBE": 0.4, "range": "0.12 eV, 32% of their mean size (0.12 eV without RPBE)"}, "reaction_energy_eV": {"rev-vdW-DF2": -0.02, "r²SCAN+rVV10": -0.02, "optB88-vdW": -0.05, "RPBE": -0.06, "range": "0.04 eV, of values near zero (0.03 eV without RPBE)", "signs": "too near zero to tell"}, "rates": {"about": "By transition-state theory, at kT/h over the highest in free energy of the top and the two sides, with no tunnelling, diffusion or count of equivalent paths. Where two fragments meet, a constant is per site, and is to be multiplied by both coverages. The adsorbate's atoms vibrate harmonically on a rigid slab, with imaginary modes and those under 50 cm⁻¹ raised to that, which understates the entropy of what is loosely bound.", "°C": [200, 300, 400], "forward": {"rev-vdW-DF2_zero_point_change_to_the_top_eV": -0.01, "rev-vdW-DF2_prefactor_over_the_top_at_300_°C_per_s": "1.5e+12", "log10_rate_constant_per_s": {"rev-vdW-DF2": [8.6, 9.2, 9.7], "r²SCAN+rVV10": [7.6, 8.4, 8.9], "optB88-vdW": [8.8, 9.4, 9.8], "RPBE": [8.0, 8.8, 9.3], "range": [1.2, 1.0, 0.9], "range_without_RPBE": [1.2, 1.0, 0.9]}}, "backward": {"rev-vdW-DF2_zero_point_change_to_the_top_eV": 0.0, "rev-vdW-DF2_prefactor_over_the_top_at_300_°C_per_s": "1.4e+12", "log10_rate_constant_per_s": {"rev-vdW-DF2": [8.4, 9.0, 9.5], "r²SCAN+rVV10": [7.3, 8.1, 8.7], "optB88-vdW": [8.2, 8.9, 9.4], "RPBE": [7.3, 8.1, 8.7], "range": [1.1, 0.9, 0.8], "range_without_RPBE": [1.1, 0.9, 0.8]}}}, "in_rev-vdW-DF2": {"apart": {"MoI2*": "Mo to 7 Mo; I to 3 Mo (×2)", "MoI*": "Mo to 7 Mo; I to 3 Mo", "I*": "I to 3 Mo"}, "along_the_path": {"before": {"eV_against_the_top_on_the_structures_mesh": -0.3, "parting_Mo1–I3_Å": 3.1, "bonded": "Mo to 7 Mo; I to 3 Mo (×2)"}, "top": {"eV_against_the_top_on_the_structures_mesh": 0.0, "parting_Mo1–I3_Å": 4.33, "bonded": "Mo to 7 Mo; I to 3 Mo (×2)"}, "after": {"eV_against_the_top_on_the_structures_mesh": -0.02, "parting_Mo1–I3_Å": 4.66, "bonded": "Mo to 7 Mo; I to 3 Mo; I to 4 Mo"}}, "at_the_top": {"bonds_to_the_slab_Å": {"Mo1–Mo(s)": [2.41, 2.65, 2.68, 2.78, 2.99, 3.0, 3.04], "I2–Mo(s)": [2.87, 2.94, 3.31], "I3–Mo(s)": [2.93, 2.94, 3.31]}, "own_bonds_Å": {"Mo1–I2": 3.01}, "bader_charge_e": -0.91, "bader_charges_e": {"Mo1": -0.03, "I2": -0.44, "I3": -0.44}, "work_function_eV": {"clean": 4.27, "with_it": 4.24}, "d_band_centre_of_the_bonded_atoms_when_clean_eV": -0.15, "largest_move_of_a_slab_atom_Å": 0.17, "wavenumbers_cm-1": "34i 39 50 73 83 102 120 131 207", "structure_Å": "Mo1 0.00 0.00 0.85; I2 0.19 -2.72 2.12; I3 -4.06 -1.11 1.86; Mo(s) -0.06 -0.02 -1.56; Mo(s) 1.65 1.97 -0.69; Mo(s) -2.60 0.48 -0.65; Mo(s) 0.78 -2.47 -0.67; Mo(s) -0.86 2.42 0.08; Mo(s) 2.50 -0.42 0.07; Mo(s) -1.84 -1.95 0.13; Mo(s) 1.62 -4.88 0.06; Mo(s) -5.09 0.95 0.05"}}, "run_times": ["a search for a fragment's poses with the learned potential PET-MAD (87 atoms): 473 s on 16 vCPUs (Intel Xeon).", "a search for a step's saddles with the learned potential PET-MAD (87 atoms): 613 s on 16 vCPUs (Intel Xeon).", "rev-vdW-DF2 search for a saddle and its ends in our DFT code, with the learned potential PET-MAD choosing the steps (87 atoms): 690 s on 16 vCPUs (Intel Xeon).", "rev-vdW-DF2 relaxation of a slab in our DFT code (84 atoms): 71 s on 16 vCPUs (Intel Xeon).", "rev-vdW-DF2 single point on a slab in our DFT code, with a search for lower electronic states, 3 runs (84 to 87 atoms): 55 to 963 s each on 16 vCPUs (AMD EPYC, Intel Xeon).", "r²SCAN+rVV10 single point on a slab in our DFT code, with a search for lower electronic states, 2 runs (84 to 87 atoms): 183 to 565 s each on 16 vCPUs (AMD EPYC, Intel Xeon).", "optB88-vdW single point on a slab in our DFT code, with a search for lower electronic states, 2 runs (84 to 87 atoms): 72 to 81 s each on 16 vCPUs (AMD EPYC, Intel Xeon).", "RPBE single point on a slab in our DFT code, with a search for lower electronic states, 2 runs (84 to 87 atoms): 162 to 168 s each on 16 vCPUs (Intel Xeon).", "searches for saddles and their ends with a learned potential, and not DFT (87 atoms): 41 s on one shared H100.", "rev-vdW-DF2 force constants of an adsorbate by finite differences in our DFT code (87 atoms): 572 s on 16 vCPUs (Intel Xeon)."]}